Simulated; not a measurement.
{"property": "segregation of a dopant, solute or vacancy to a planar fault", "host": "Ag", "host_structure": "fcc", "fault": "intrinsic stacking fault on (1 1 1)", "guest": "Zr on a site of Ag", "series": ["Guests on sites of Ag at the intrinsic stacking fault on (1 1 1) in fcc Ag"], "definition": "A segregation energy is that of the cell with the guest at a site, less that with it at the reference, 13.1 Å from the fault's middle. A negative one means that the fault binds the guest.", "method": "r²SCAN in VASP 6.6.1, with plane waves and PAW, in a fixed periodic cell of 132 sites, in which the faults lie 26 Å apart and the guest 10.1 Å from its images. The learned potential PET-MAD, which knows no charge, relaxed 15 starts, with the guest or its neighbours pushed off each site. r²SCAN relaxed every atom, from each ideal site, with no shake to break a start's symmetry. It took the PAW files Ag and Zr_sv, and our own optimiser moved the atoms. Any Bader charges are critic2's, on VASP's grid, and any moments are within the PAW spheres. The plane waves had a cutoff of 350 eV, with Gaussian smearing of 0.2 eV, and energies are taken to zero width. It was relaxed on 4×4×1 k-points, and its energy is on 6×6×2. Each final structure was run with and without spin, on the coarser mesh, and the lower state kept. PBEsol and RPBE repeated the main sites as single points on r²SCAN's structures, at 350 and 350 eV. The structures were scaled by 0.987 for PBEsol and 1.026 for RPBE, which brings the pure host to that functional's own volume. There is no spin–orbit coupling, and no vibration or temperature. Neighbours are listed out to 3.54 Å, or to 1.22 times the nearest one's distance if that is more. The clean fault's and the perfect crystal's values are from smaller cells, with their own meshes and cutoffs.", "known_errors": "No segregation energy has been checked directly. The changes that they imply in an intrinsic fault's energy missed their check against four measured alloys of Cu and Ag, with 5 to 10% of solute: all fell, as measured, but the median error was 75% (8 mJ/m²), and the three of Cu fell too far. Wider or longer cells, or denser k-meshes, moved the energies of ten substitutional solutes in nonmagnetic elemental metals by 0.005 eV (5%) on average, and at most by 0.02. Larger cells weren't tried in compounds. A search with three times the starts and no symmetry changed one of 13 cases drawn at random, none of them an interstitial, by over 0.01 eV. That was Ni in TiN, by 0.06, which can leave its site in several directions. A metal's expansion is an estimate, corrected by the finer mesh's stress and a guessed stiffness, and can differ by 0.05 Å from its relaxed structure's. Any checks and tests that are quoted were made in another program, our DFT code, on like cells. On six nonmagnetic solutes in metals, the two programs' segregation energies differed on average by 0.005 eV (6%) in r²SCAN, and 0.006 (9%) in PBEsol and RPBE.", "segregation_energy_on_the_site_nearest_the_fault's_middle_eV": {"r2SCAN": 0.032, "PBEsol": 0.031, "RPBE": 0.025}, "agreement": "The methods agree on the sign. They span 0.007, or 24% of their mean size.", "lowest_site_near_the_fault": {"height_ang": -3.57, "segregation_energy_eV": {"r2SCAN": 0.006, "PBEsol": 0.004, "RPBE": 0.003}}, "sites": [{"height_ang": -1.19, "segregation_energy_eV": {"r2SCAN": 0.032, "PBEsol": 0.031, "RPBE": 0.025}, "r2SCAN": {"without_the_guest": {"stacking": "hexagonal", "neighbours_ang": "9 Ag at 2.905, 3 Ag at 2.912"}, "neighbours_ang": "6 Ag at 2.926, 6 Ag at 2.940", "move_off_the_site_ang": 0.0, "bader_charge_e": 1.6, "segregation_on_the_coarser_mesh_eV": 0.041}}, {"height_ang": -3.57, "segregation_energy_eV": {"r2SCAN": 0.006, "PBEsol": 0.004, "RPBE": 0.003}, "r2SCAN": {"without_the_guest": {"stacking": "cubic", "neighbours_ang": "12 Ag at 2.905"}, "neighbours_ang": "6 Ag at 2.924, 6 Ag at 2.934", "move_off_the_site_ang": 0.0, "bader_charge_e": 1.6, "segregation_on_the_coarser_mesh_eV": 0.011}}, {"height_ang": -5.94, "segregation_energy_eV": {"r2SCAN": 0.008}, "r2SCAN": {"without_the_guest": {"stacking": "cubic", "neighbours_ang": "12 Ag at 2.904"}, "neighbours_ang": "6 Ag at 2.924, 6 Ag at 2.932", "move_off_the_site_ang": 0.0, "bader_charge_e": 1.6, "segregation_on_the_coarser_mesh_eV": 0.015}}, {"height_ang": -10.68, "segregation_energy_eV": {"r2SCAN": 0.002}, "r2SCAN": {"without_the_guest": {"stacking": "cubic", "neighbours_ang": "12 Ag at 2.904"}, "neighbours_ang": "6 Ag at 2.925, 6 Ag at 2.934", "move_off_the_site_ang": 0.0, "bader_charge_e": 1.6, "segregation_on_the_coarser_mesh_eV": 0.002}}, {"height_ang": -13.05, "role": "the reference", "stands_at_eV": 0.0, "r2SCAN": {"without_the_guest": {"stacking": "cubic", "neighbours_ang": "12 Ag at 2.904"}, "neighbours_ang": "6 Ag at 2.925, 6 Ag at 2.933", "move_off_the_site_ang": 0.0, "bader_charge_e": 1.6}}], "change_in_the_fault's_energy_for_each_percent_of_those_sites_mJ_per_m2": {"about": "It's an estimate for dilute guests spread at random, with no segregation. One part sums the energies on the 6 atomic planes of Ag nearest the fault, and is uncertain by about 0.7, from the reference alone. The other is from the clean fault's energies in our DFT code under biaxial strains of ±2%, as each per cent changes the lattice by +0.097%, taken as alike along all axes.", "r2SCAN": 2.3, "its_parts": {"from_the_sites": 2.0, "from_the_lattice": 0.2}}, "relaxation_volume_at_the_reference_from_the_cell's_pressure_r2SCAN_ang3": 5.0, "clean_fault_r2SCAN": {"energy_mJ_per_m2": 19.3, "expansion_along_the_normal_ang": 0.02, "volume_for_each_site_ang3": 17.33}, "perfect_crystal_r2SCAN": {"space_group": "Fm-3m (225)", "unstrained_cell_to_which_the_indices_refer": {"a_ang": 4.106, "b_ang": 4.106, "c_ang": 4.106, "alpha": 90.0, "beta": 90.0, "gamma": 90.0}, "bulk_modulus_at_fixed_shape_and_sites_GPa": 103}, "structures_r2SCAN": {"about": "The atoms are those nearest the guest, in Å from it, with z along the fault's normal.", "cell_ang": [[8.711, -5.029, 0.0], [0.0, 10.058, 0.0], [0.0, 0.0, 26.105]], "at_a_height_of_-1.19_ang": ["Zr 0.000 0.000 0.000", "Ag 1.472 2.528 0.001", "Ag 2.926 0.011 0.001", "Ag -1.453 -2.539 0.001", "Ag 1.453 -2.539 0.001", "Ag -2.926 0.011 0.001", "Ag -1.472 2.528 0.001", "Ag 1.464 0.845 -2.403", "Ag 0.000 -1.690 -2.403", "Ag -1.464 0.845 -2.403", "Ag 1.463 0.845 2.408", "Ag 0.000 -1.689 2.408", "Ag -1.463 0.845 2.408", "Ag -2.891 -1.669 -2.370", "Ag 2.891 -1.669 -2.370", "Ag 0.000 3.338 -2.370", "Ag -2.890 -1.669 2.380", "Ag 2.890 -1.669 2.380", "Ag 0.000 3.338 2.380", "Ag 0.000 0.000 4.768", "Ag -4.348 -2.510 0.002", "Ag 0.000 5.020 0.002", "Ag 4.348 -2.510 0.002", "Ag 1.449 -4.204 -2.384", "Ag -2.916 3.356 -2.384", "Ag -1.454 -0.839 -4.761", "Ag 0.000 1.679 -4.761", "Ag 1.454 -0.839 -4.761", "Ag 1.450 -4.203 2.390", "Ag -2.915 3.357 2.390"], "at_the_reference": ["Zr 0.000 0.000 0.000", "Ag 1.463 2.533 0.000", "Ag 2.925 0.000 0.000", "Ag -1.463 -2.533 0.000", "Ag 1.463 -2.533 0.000", "Ag -2.925 0.000 0.000", "Ag -1.463 2.533 0.000", "Ag 1.466 0.846 -2.396", "Ag -1.466 -0.846 2.396", "Ag 1.466 -0.846 2.396", "Ag 0.000 -1.692 -2.396", "Ag 0.000 1.692 2.396", "Ag -1.466 0.846 -2.396", "Ag 2.897 1.672 2.374", "Ag -2.897 -1.672 -2.374", "Ag 0.000 -3.345 2.374", "Ag 2.897 -1.672 -2.374", "Ag -2.897 1.672 2.374", "Ag 0.000 3.345 -2.374", "Ag 0.000 5.029 0.000", "Ag -4.355 2.515 0.000", "Ag 1.453 0.839 4.755", "Ag -1.453 -0.839 -4.755", "Ag 0.000 -1.678 4.755", "Ag 1.453 -0.839 -4.755", "Ag 2.913 -3.357 2.380", "Ag 1.451 -4.201 -2.380", "Ag -1.451 4.201 2.380", "Ag -2.913 3.357 -2.380", "Ag -1.453 0.839 4.755"]}, "run_times": ["r²SCAN relaxation of the perfect crystal, in VASP (1 atoms): 360 s on 16 vCPUs (AMD EPYC).", "r²SCAN relaxation of a fault, with single points of it and of the perfect crystal, in VASP (11 atoms): 1,872 s on 32 vCPUs (AMD EPYC).", "a search of a guest's sites and forms on the learned potential PET-MAD (132 atoms): 40 s on 16 vCPUs (Intel Xeon).", "r²SCAN runs of the wide cell without a guest, in VASP, 2 runs (132 atoms): 3,155 to 11,358 s each on 32 vCPUs (AMD EPYC, Intel Xeon).", "r²SCAN relaxation and single point of a guest at one site, in VASP, 5 runs (132 atoms): 5,116 to 7,327 s each on 32 vCPUs (AMD EPYC).", "PBEsol search for the perfect crystal's volume, in VASP (1 atoms): 79 s on 16 vCPUs (AMD EPYC).", "PBEsol single points on r²SCAN's structures, in VASP, 3 runs (132 atoms): 2,726 to 4,112 s each on 32 vCPUs (AMD EPYC).", "RPBE search for the perfect crystal's volume, in VASP (1 atoms): 108 s on 16 vCPUs (AMD EPYC).", "RPBE single points on r²SCAN's structures, in VASP, 3 runs (132 atoms): 3,305 to 4,081 s each on 32 vCPUs (AMD EPYC, Intel Xeon)."]}